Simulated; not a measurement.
{"formula": "RbMnP2O7", "space_group": "P2_1/c", "property": "refractive index and optical absorption", "method": {"name": "r²SCAN+U by independent particles, moved to HSE06's gap, without excitons, local fields, phonons or spin–orbit coupling", "program": "dft", "known_error": "We have no test on magnets, and in our tests on 54 other crystals with direct gaps over 1.2 eV, it missed the refractive index measured below the gap by 3% on average."}, "notes": ["The onsets share the error of HSE06's gap. In our tests on 44 magnetic insulators of 3d metals, HSE06 missed the measured gap, mostly an edge of absorption, by 0.7 eV on average, and was usually too wide.", "The remaining notes are on the crystal's structure and ground state.", "In our tests on oxides, the gap in r²SCAN with a U missed measured ones by 0.5 eV on average, and was about as often too wide as too narrow.", "r²SCAN+U can choose the wrong magnetic order, or give one to a crystal that really has none."], "caution": "Some of these results are doubtful; see the notes after them.", "structure": {"cell": {"a": 7.395, "b": 9.727, "c": 8.714, "beta": 105.44}, "sites": [["Rb", "4e", 0.1815, 0.1874, 0.0436], ["Mn", "4e", 0.2363, 0.6008, 0.2567], ["P", "4e", 0.131, 0.5952, 0.8312], ["P", "4e", 0.4341, 0.6311, 0.69], ["O", "4e", 0.0121, 0.5029, 0.2732], ["O", "4e", 0.0868, 0.7381, 0.7544], ["O", "4e", 0.1441, 0.5922, 0.0038], ["O", "4e", 0.3259, 0.6038, 0.5218], ["O", "4e", 0.3298, 0.5497, 0.805], ["O", "4e", 0.3653, 0.0758, 0.7625], ["O", "4e", 0.4447, 0.7173, 0.2439]], "relaxed_in": "r²SCAN+U (U = 1.7 eV on Mn)", "starting_structure": "a calculated one from the Materials Project"}, "values": {"refractive_index_at_long_wavelengths": 1.68, "electronic_permittivity": 2.83, "refractive_index_at_589_nm": 1.72, "refractive_index_at_589_nm_by_polarisation": {"perpendicular to the ab plane": 1.62, "along a": 1.74, "along b": 1.79}, "birefringence_at_long_wavelengths": 0.138, "birefringence_at_589_nm": 0.176, "abbe_number": 23, "onset_of_direct_absorption_at_1_per_μm_eV": 3.19, "onset_above_band_gap_eV": 0.05, "onset_of_direct_absorption_at_10_per_μm_eV": 4.81, "direct_absorption_at_589_nm_per_μm": 0, "efficiency_of_an_ideal_solar_cell_0.5_μm_thick_by_direct_absorption_percent": 2.6}, "ground_state": {"method": "r²SCAN+U", "program": "dft", "energy_above_hull_meV_per_atom": 0, "magnetic_order": "antiferromagnetic"}, "notes_on_the_results": {"notes": ["Every transition is moved up by 1.62 eV, which makes the least direct gap 3.14 eV, as in HSE06. That is also its band gap, to within 0.02 eV.", "The transition across r²SCAN+U's least direct gap, at Γ, is weak: its Kane energy 2|p|²/m is 0.03 eV, as a mean over polarisations. No transition at that point up to 3.0 eV higher has a mean Kane energy of 1 eV.", "Some polarisation reaches 1 per μm at 3.14 eV, and at 4.60 eV all of them do, a spread of 1.46 eV. The first polarisation lies along b and the last nearly perpendicular to the ab plane, 90° apart.", "Up to 10 eV, the mean ε₂, smoothed by 0.1 eV, has 6 peaks, of which the lowest in energy and the most prominent are 0.76 at 3.9 eV, 1.1 at 5.0 eV, 1.2 at 6.7 eV and 1.2 at 7.4 eV.", "The mean indices, the absorption, its onsets and the efficiency are from n and k averaged over the three principal polarisations, whose permittivities are the eigenvalues of the complex tensor. The electronic permittivity is the mean of those eigenvalues in the static limit, and so needn't be the mean index squared.", "Sunlight (AM1.5G) offers 1.2 mA/cm² above the band gap of 3.13 eV, of which a film 500 nm thick on a mirror, with no reflection at its front, absorbs 1.0. With only the radiative loss of a perfect absorber with that gap, a film's efficiency would be 2.6%. That is as uncertain as the absorption near the edge.", "The shift exceeds the gap that it corrects, so the strength of the absorption near the edge is uncertain. Where that absorption is strong, the index is uncertain too, even at long wavelengths. In a magnet one shift for all transitions is crude, and those within an ion's own shell, which colour many such crystals, are missing."]}, "run_times": {"this_property": ["HSE06 single point with band energies (44 atoms, 20 k-points, bands at 7 k-points, spin-polarised): 2.1 min on 32 vCPUs (AMD EPYC).", "r²SCAN+U single point with independent-particle optics (44 atoms, 72 k-points, 36-point k-mesh for the optics, 302 bands, k·p interpolation between the k-points, spin-polarised): 4.0 min on 16 vCPUs (AMD EPYC).", "r²SCAN+U single point with independent-particle optics (44 atoms, 72 k-points, 1 k-point for the optics, 82 empty bands, spin-polarised): 3.0 min on 16 vCPUs (AMD EPYC).", "Together these used 3.0 vCPU-hours."]}}